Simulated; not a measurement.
{"formula": "Hf2Cu3Au", "space_group": "P4mm", "property": "a calculation that gave no result", "of": {"calculation": "the spins' linear response", "settings": {"transition": "Curie", "functional": "r2SCAN"}}, "method": {"name": "the spins' linear response, for the crystal as relaxed in r²SCAN", "program": "dft"}, "caution": "The crystal's structure or ground state is in some doubt; see the notes after the results.", "structure": {"cell": {"a": 3.343, "c": 8.487}, "sites": [["Hf", "1a", 0, 0, 0], ["Hf", "1b", 0.5, 0.5, 0.4847], ["Cu", "1a", 0, 0, 0.3152], ["Cu", "1a", 0, 0, 0.6529], ["Cu", "1b", 0.5, 0.5, 0.1719], ["Au", "1b", 0.5, 0.5, 0.8148]], "relaxed_in": "r²SCAN", "starting_structure": "a calculated one from the Open Quantum Materials Database"}, "ground_state": {"method": "r²SCAN", "program": "dft", "energy_above_hull_meV_per_atom": 74, "magnetic_order": "ferromagnetic", "kind_of_order_is_decided_in_this_method": false}, "notes_on_the_results": {"notes": ["The calculation in r²SCAN gave no ordering temperature. The order doesn't hold on the finer mesh, since some of its spins turn over, so there are no values.", "The remaining notes are on the crystal's structure and ground state.", "The magnetic order is undecided, since a rougher run with opposed spins, which are slight within the atomic spheres, ended near or below parallel spins and wasn't followed up. DFT often gives a metal weak moments that the real one lacks, so this one's may not be real."]}, "run_times": {"this_calculation": ["r²SCAN single point (6 atoms, 144 k-points, spin-polarised, light settings): 11 s on 4 vCPUs (Intel Xeon).", "r²SCAN single point with exchange couplings (6 atoms, 972 k-points, spin-polarised): 11 min on 16 vCPUs (AMD EPYC).", "Together these used 2.9 vCPU-hours."]}}